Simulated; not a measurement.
{"formula": "AgIn2AsS2", "space_group": "I-4m2", "property": "Raman spectrum", "method": {"name": "harmonic modes at Γ, from force constants by displacements in r²SCAN+rVV10, and Born charges and Raman tensors by perturbation theory in r²SCAN, with Placzek's formula for a powder's areas at 532 nm and 300 K, off resonance", "program": "The DFT code, with our own scripts for the modes, their symmetries and their areas", "known_error": "In our tests on 40 insulators, half of 110 measured Raman lines were met within 1.4%, and nine in ten within 7%."}, "notes": ["Strongest means of largest area. Widths aren't calculated, and a narrow line may stand taller.", "Only a few kinds of bond are examined in naming a mode's motion, so it may also stretch others.", "Polar modes are given at their transverse frequencies, with only the Raman area that is scattered within about 15 cm⁻¹ of those. Their longitudinal and oblique waves scatter at other frequencies, and are left out of the lines, the total and the shares.", "The remaining notes are on the crystal's structure and ground state.", "r²SCAN+rVV10 puts Cu's and Ag's filled d levels too high, so such a compound's gap is typically 0.6 to 1.1 eV too narrow, and can close."], "caution": "Some of these results are doubtful; see the notes after them.", "values": {"lines_allowed_by_symmetry": 10, "strongest_line_cm-1": null, "strongest_line_percent_of_area": null, "strongest_line_efficiency_1e-9_per_cm_per_sr": null, "total_efficiency_1e-9_per_cm_per_sr": null, "lines": [{"frequency_cm-1": 34, "symmetry": "E", "area_percent_of_strongest": null, "kinetic_energy_and_motion": "Ag 64%, In 20%"}, {"frequency_cm-1": 49, "symmetry": "E", "area_percent_of_strongest": null, "kinetic_energy_and_motion": "In 79%"}, {"frequency_cm-1": 97, "symmetry": "B2", "area_percent_of_strongest": null, "kinetic_energy_and_motion": "Ag 76%"}, {"frequency_cm-1": 137, "symmetry": "A1", "area_percent_of_strongest": null, "kinetic_energy_and_motion": "In 83%, S 17%"}, {"frequency_cm-1": 202, "symmetry": "E", "area_percent_of_strongest": null, "kinetic_energy_and_motion": "S 83%; stretches Ag–S"}, {"frequency_cm-1": 226, "symmetry": "E", "area_percent_of_strongest": null, "kinetic_energy_and_motion": "As 63%, In 33%"}, {"frequency_cm-1": 229, "symmetry": "B2", "area_percent_of_strongest": null, "kinetic_energy_and_motion": "As 74%, In 17%"}, {"frequency_cm-1": 258, "symmetry": "B2", "area_percent_of_strongest": null, "kinetic_energy_and_motion": "S 78%, In 20%; stretches In–S and Ag–S"}, {"frequency_cm-1": 279, "symmetry": "E", "area_percent_of_strongest": null, "kinetic_energy_and_motion": "S 82%, In 16%; stretches In–S"}, {"frequency_cm-1": 299, "symmetry": "A1", "area_percent_of_strongest": null, "kinetic_energy_and_motion": "S 83%, In 17%; stretches In–S and Ag–S"}], "optical_modes_by_where_symmetry_allows_them": {"Raman": "2A1", "Raman and infrared": "3B2 + 5E"}, "mean_electronic_permittivity": null}, "structure": {"cell": {"a": 4.153, "c": 17.762}, "sites": [["Ag", "2a", 0, 0, 0], ["In", "4e", 0, 0, 0.3378], ["As", "2c", 0, 0.5, 0.25], ["S", "4f", 0, 0.5, 0.5826]], "relaxed_in": "r²SCAN+rVV10", "starting_structure": "a calculated one, made by putting other elements into a structure from the Materials Project or the Crystallography Open Database and relaxing it with the learned potential PET-OMat"}, "ground_state": {"method": "r²SCAN+rVV10", "program": "dft", "energy_above_hull_meV_per_atom": 54, "magnetic_order": "none"}, "notes_on_the_results": {"notes": ["In r²SCAN+rVV10 the crystal has almost no gap, so any laser would be in resonance.", "In r²SCAN+rVV10 the least direct gap is only 0.24 eV, under our limit of 0.3 eV, below which the response to a field may not be converged.", "In r²SCAN+rVV10 the least direct gap is only 0.24 eV, under our limit of 0.7 eV, below which a response of third order depends strongly on the gap, and may not be converged. So the lines' areas, the permittivity and any longitudinal frequency are unsettled, and nothing that rests on them counts as a value.", "Its lines under 50 cm⁻¹ aren't counted among the strongest, in the shares or in the efficiencies. They lie close to the laser's own line, and their areas go nearly as the inverse square of an unsure frequency. As calculated, and in percent of the strongest line above 50 cm⁻¹, those areas are 34 at 34 and under 1 at 49 cm⁻¹.", "By the unsettled areas, the line of largest area above 50 cm⁻¹, at 137 cm⁻¹ and of symmetry A1, has an efficiency of 48324 × 10⁻⁹ per cm and steradian, and 62% of the area of all the transverse lines above 50 cm⁻¹. Together, they have 77694 × 10⁻⁹ per cm and steradian.", "In the vibration at 137 cm⁻¹, with the largest move of an atom taken as 0.1 Å, the first-order changes of length include +0.05 Å for Ag–S (2.54 Å long) and −0.06 Å for In–As (2.60 Å long).", "With a least direct gap of only 0.24 eV in r²SCAN+rVV10, the Raman strengths are rough, and in our test a gap of 1.2 eV gave ZnO the wrong strongest line. They grow fast as a gap narrows, so any error in the gap shows in them, and a laser of 2.33 eV that is near the real gap, or above it, gives other strengths, by resonance.", "A separate calculation of its harmonic spectrum, by frozen waves, found no imaginary mode at its own wavevectors."]}, "run_times": {"this_property": ["r²SCAN+rVV10 finite-difference Γ-point phonons with their ground state, 2 runs (6 atoms): 47 s (243 k-points) and 4.1 min (1,125 k-points) on 16 vCPUs (AMD EPYC).", "r²SCAN DFPT permittivity and Born charges with their ground state (6 atoms, 243 k-points, 1,125-point k-mesh for the density and further k-points of its own for the field's response): 31 s on 16 vCPUs (AMD EPYC).", "r²SCAN DFPT Raman tensors and χ⁽²⁾ with their ground state (6 atoms, 64 k-points, 512-point k-mesh for the density and further k-points of its own for the field's response): 9.7 min on 16 vCPUs (AMD EPYC).", "Together these used 4.0 vCPU-hours."]}}